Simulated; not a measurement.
{"formula": "Cs2AsS5", "space_group": "P-1", "property": "refractive index and optical absorption", "method": {"name": "r²SCAN+rVV10 by independent particles, moved to HSE06's gap, without excitons, local fields, phonons or spin–orbit coupling", "program": "dft", "known_error": "In our tests on 54 crystals with direct gaps over 1.2 eV, it missed the refractive index measured below the gap by 3% on average, while Abbe numbers were about a quarter too high, and absorption near the edge was often only half the measured."}, "notes": ["Local fields, which are strong in a molecule or a molecular ion, would lower the index most along its bonds, and can halve the birefringence.", "The onsets share the error of HSE06's gap. In our tests on 150 semiconductors to which it gave 1 to 4 eV, HSE06 missed the measured gap by 0.3 eV on average, and was up to about 1 eV too narrow in ionic ones.", "Coordinates of k are in the reciprocal axes of the conventional cell.", "The remaining notes are on the crystal's structure and ground state.", "The gap in r²SCAN+rVV10 is typically 20 to 30% too narrow, by our tests."], "structure": {"cell": {"a": 7.158, "b": 7.173, "c": 9.828, "alpha": 87.85, "beta": 88.15, "gamma": 86.97}, "sites": [["Cs", "2i", 0.1858, 0.3449, 0.3596], ["Cs", "2i", 0.2288, 0.7812, 0.9736], ["As", "2i", 0.2493, 0.2861, 0.7784], ["S", "2i", 0.0118, 0.1623, 0.7021], ["S", "2i", 0.2649, 0.2807, 0.9965], ["S", "2i", 0.3147, 0.539, 0.6722], ["S", "2i", 0.4149, 0.8987, 0.4554], ["S", "2i", 0.4893, 0.922, 0.2573]], "relaxed_in": "r²SCAN+rVV10", "starting_structure": "a guess, made by putting other elements into another crystal's structure, and relaxing or resizing it with learned potentials"}, "values": {"refractive_index_at_long_wavelengths": 2.09, "electronic_permittivity": 4.36, "refractive_index_at_589_nm": 2.2, "refractive_index_at_589_nm_by_polarisation": {"at 32° from b": 2.1, "at 25° from a": 2.16, "at 19° from c": 2.33}, "birefringence_at_long_wavelengths": 0.191, "birefringence_at_589_nm": 0.226, "abbe_number": 11, "onset_of_direct_absorption_at_1_per_μm_eV": 3.02, "onset_above_band_gap_eV": 0.17, "onset_of_direct_absorption_at_10_per_μm_eV": 3.32, "direct_absorption_at_589_nm_per_μm": 0, "efficiency_of_an_ideal_solar_cell_0.5_μm_thick_by_direct_absorption_percent": 4.1}, "ground_state": {"method": "r²SCAN+rVV10", "program": "dft", "energy_above_hull_meV_per_atom": 0, "magnetic_order": "none"}, "notes_on_the_results": {"notes": ["Every transition is moved up by 0.73 eV, which makes the least direct gap 3.02 eV, as in HSE06. The band gap in HSE06 is 2.86 eV, and without phonons nothing is absorbed between the two.", "The transition across r²SCAN+rVV10's least direct gap, at the zone-boundary point k = (0, 0, 0.5), is weak: its Kane energy 2|p|²/m is 0.40 eV, as a mean over polarisations. The first transition at that point whose mean Kane energy is 1 eV or more lies 1.65 eV higher.", "Some polarisation reaches 1 per μm at 3.02 eV, and at 3.20 eV all of them do, a spread of 0.18 eV. The first polarisation lies at 46° from a and the last at 31° from b, 90° apart.", "Up to 10 eV, the mean ε₂, smoothed by 0.1 eV, has peaks of 3.6 at 4.9 eV, 6.0 at 7.3 eV and 5.2 at 8.3 eV.", "Sunlight (AM1.5G) offers 2.7 mA/cm² above the band gap of 2.86 eV, of which a film 500 nm thick on a mirror, with no reflection at its front, absorbs 1.7 by direct transitions. With only the radiative loss of a perfect absorber with that gap, a film's efficiency would be 4.1%."]}, "run_times": {"this_property": ["HSE06 single point with band energies (16 atoms, 24 k-points, bands at 5 k-points): 33 s on 32 vCPUs (Intel Xeon).", "r²SCAN+rVV10 single point with independent-particle optics (16 atoms, 36 k-points, 18-point k-mesh for the optics, 151 bands, k·p interpolation between the k-points): 37 s on 16 vCPUs (Intel Xeon).", "r²SCAN+rVV10 single point with independent-particle optics (16 atoms, 36 k-points, 1 k-point for the optics, 31 empty bands): 16 s on 16 vCPUs (AMD EPYC).", "Together these used 32 vCPU-minutes."]}}